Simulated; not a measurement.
{"formula": "BaHf2O5", "space_group": "C2/m", "property": "shifts of the vibrations at Γ with pressure", "method": {"name": "harmonic modes at Γ, from force constants by perturbation theory in r²SCAN, in cells with 2% less and more volume, with the shape and atoms relaxed", "program": "The DFT code, with our own scripts for the modes and their slopes", "known_error": "In our tests on 14 insulators without moments, half of 62 measured slopes, all under 10 cm⁻¹ per GPa, were met within 0.4, and nine in ten within 1.1."}, "notes": ["A Grüneisen parameter is −d ln ν/d ln V, and a slope is that times the frequency over the bulk modulus, both at zero pressure and 0 K.", "Under 50 cm⁻¹ neither a Grüneisen parameter nor a slope counts as a value, since a small error in the forces can change them much.", "In our tests, two codes' Grüneisen parameters differed by up to 0.15 for lines above 170 cm⁻¹, and mostly by up to 0.4 for those from 90 to 150, and none under 90 was compared. For a line near 90 cm⁻¹ that pressure softens fast, they were −5.9 and −4.4.", "Polar modes are taken at their transverse frequencies.", "The cell's angles change too, so the axes' changes needn't add up to the volume's.", "The values leave out spin–orbit coupling.", "The remaining notes are on the crystal's structure and ground state.", "The gap in r²SCAN is typically 20 to 30% too narrow, by our tests."], "structure": {"cell": {"a": 18.239, "b": 4.098, "c": 9.808, "beta": 102.3}, "sites": [["Ba", "2a", 0, 0, 0], ["Ba", "4i", 0.1484, 0, 0.4995], ["Hf", "4i", 0.2919, 0, 0.1292], ["Hf", "4i", 0.3421, 0, 0.8177], ["Hf", "4i", 0.462, 0, 0.2918], ["O", "2d", 0, 0.5, 0.5], ["O", "4i", 0.0379, 0, 0.7226], ["O", "4i", 0.1765, 0, 0.1612], ["O", "4i", 0.2371, 0, 0.8993], ["O", "4i", 0.297, 0, 0.6213], ["O", "4i", 0.3501, 0, 0.3193], ["O", "4i", 0.3872, 0, 0.0605], ["O", "4i", 0.4489, 0, 0.8077]], "relaxed_in": "r²SCAN", "starting_structure": "a guess, made by putting other elements into another crystal's structure, and relaxing or resizing it with learned potentials"}, "values": {"highest_mode_slope_cm-1_per_GPa": 7.7, "highest_mode_gruneisen_parameter": 1.21, "least_gruneisen_parameter_of_modes_from_50_cm-1": -1.5, "modes": [{"frequency_cm-1": 31, "symmetry": "Bu", "allowed_in": "infrared", "gruneisen_parameter": null, "slope_cm-1_per_GPa": null, "kinetic_energy_and_motion": "Ba 71%, Hf 17%"}, {"frequency_cm-1": 50, "symmetry": "Bu", "allowed_in": "infrared", "gruneisen_parameter": null, "slope_cm-1_per_GPa": null, "kinetic_energy_and_motion": "Ba 66%, Hf 31%"}, {"frequency_cm-1": 69, "symmetry": "Ag", "allowed_in": "Raman", "gruneisen_parameter": 0.2, "slope_cm-1_per_GPa": 0.1, "kinetic_energy_and_motion": "Hf 70%, Ba 21%"}, {"frequency_cm-1": 70, "symmetry": "Au", "allowed_in": "infrared", "gruneisen_parameter": -0.1, "slope_cm-1_per_GPa": -0.1, "kinetic_energy_and_motion": "Hf 85%"}, {"frequency_cm-1": 76, "symmetry": "Bu", "allowed_in": "infrared", "gruneisen_parameter": -0.7, "slope_cm-1_per_GPa": -0.4, "kinetic_energy_and_motion": "Ba 45%, Hf 40%"}, {"frequency_cm-1": 76, "symmetry": "Ag", "allowed_in": "Raman", "gruneisen_parameter": 1.6, "slope_cm-1_per_GPa": 1.0, "kinetic_energy_and_motion": "Ba 82%"}, {"frequency_cm-1": 78, "symmetry": "Bg", "allowed_in": "Raman", "gruneisen_parameter": 0.2, "slope_cm-1_per_GPa": 0.1, "kinetic_energy_and_motion": "Hf 59%, Ba 35%"}, {"frequency_cm-1": 86, "symmetry": "Au", "allowed_in": "infrared", "gruneisen_parameter": 1.6, "slope_cm-1_per_GPa": 1.1, "kinetic_energy_and_motion": "Ba 89%"}, {"frequency_cm-1": 88, "symmetry": "Ag", "allowed_in": "Raman", "gruneisen_parameter": 1.1, "slope_cm-1_per_GPa": 0.8, "kinetic_energy_and_motion": "Ba 56%, Hf 35%"}, {"frequency_cm-1": 89, "symmetry": "Bg", "allowed_in": "Raman", "gruneisen_parameter": 0.7, "slope_cm-1_per_GPa": 0.5, "kinetic_energy_and_motion": "Hf 87%"}, {"frequency_cm-1": 97, "symmetry": "Bu", "allowed_in": "infrared", "gruneisen_parameter": 3.6, "slope_cm-1_per_GPa": 2.8, "kinetic_energy_and_motion": "Ba 47%, Hf 39%"}, {"frequency_cm-1": 98, "symmetry": "Au", "allowed_in": "infrared", "gruneisen_parameter": 2.3, "slope_cm-1_per_GPa": 1.8, "kinetic_energy_and_motion": "Ba 64%, Hf 32%"}, {"frequency_cm-1": 100, "symmetry": "Bg", "allowed_in": "Raman", "gruneisen_parameter": 0.8, "slope_cm-1_per_GPa": 0.7, "kinetic_energy_and_motion": "Ba 52%, Hf 46%"}, {"frequency_cm-1": 107, "symmetry": "Bu", "allowed_in": "infrared", "gruneisen_parameter": 4.5, "slope_cm-1_per_GPa": 3.9, "kinetic_energy_and_motion": "Ba 47%, Hf 32%, O 21%"}, {"frequency_cm-1": 113, "symmetry": "Ag", "allowed_in": "Raman", "gruneisen_parameter": 0.6, "slope_cm-1_per_GPa": 0.6, "kinetic_energy_and_motion": "Hf 68%, Ba 17%, O 15%"}, {"frequency_cm-1": 123, "symmetry": "Au", "allowed_in": "infrared", "gruneisen_parameter": 1.4, "slope_cm-1_per_GPa": 1.3, "kinetic_energy_and_motion": "Hf 87%"}, {"frequency_cm-1": 124, "symmetry": "Bu", "allowed_in": "infrared", "gruneisen_parameter": 1.7, "slope_cm-1_per_GPa": 1.7, "kinetic_energy_and_motion": "Hf 50%, Ba 40%"}, {"frequency_cm-1": 134, "symmetry": "Bg", "allowed_in": "Raman", "gruneisen_parameter": 1.3, "slope_cm-1_per_GPa": 1.4, "kinetic_energy_and_motion": "Hf 93%"}, {"frequency_cm-1": 143, "symmetry": "Bu", "allowed_in": "infrared", "gruneisen_parameter": 2.1, "slope_cm-1_per_GPa": 2.4, "kinetic_energy_and_motion": "Hf 44%, O 36%, Ba 20%"}, {"frequency_cm-1": 146, "symmetry": "Ag", "allowed_in": "Raman", "gruneisen_parameter": 1.2, "slope_cm-1_per_GPa": 1.4, "kinetic_energy_and_motion": "Hf 84%"}, {"frequency_cm-1": 157, "symmetry": "Ag", "allowed_in": "Raman", "gruneisen_parameter": 0.7, "slope_cm-1_per_GPa": 0.9, "kinetic_energy_and_motion": "Hf 56%, O 39%"}, {"frequency_cm-1": 158, "symmetry": "Bu", "allowed_in": "infrared", "gruneisen_parameter": -1.5, "slope_cm-1_per_GPa": -1.9, "kinetic_energy_and_motion": "O 79%, Hf 20%"}, {"frequency_cm-1": 163, "symmetry": "Ag", "allowed_in": "Raman", "gruneisen_parameter": 1.7, "slope_cm-1_per_GPa": 2.2, "kinetic_energy_and_motion": "Hf 73%, O 23%"}, {"frequency_cm-1": 191, "symmetry": "Bu", "allowed_in": "infrared", "gruneisen_parameter": 1.05, "slope_cm-1_per_GPa": 1.6, "kinetic_energy_and_motion": "Hf 69%, O 27%"}, {"frequency_cm-1": 193, "symmetry": "Ag", "allowed_in": "Raman", "gruneisen_parameter": 1.41, "slope_cm-1_per_GPa": 2.2, "kinetic_energy_and_motion": "Hf 75%, O 25%"}, {"frequency_cm-1": 209, "symmetry": "Bu", "allowed_in": "infrared", "gruneisen_parameter": 0.46, "slope_cm-1_per_GPa": 0.8, "kinetic_energy_and_motion": "O 88%"}, {"frequency_cm-1": 226, "symmetry": "Ag", "allowed_in": "Raman", "gruneisen_parameter": 1.67, "slope_cm-1_per_GPa": 3.0, "kinetic_energy_and_motion": "O 80%, Hf 18%"}, {"frequency_cm-1": 231, "symmetry": "Au", "allowed_in": "infrared", "gruneisen_parameter": -0.08, "slope_cm-1_per_GPa": -0.1, "kinetic_energy_and_motion": "O 87%"}, {"frequency_cm-1": 245, "symmetry": "Au", "allowed_in": "infrared", "gruneisen_parameter": 0.51, "slope_cm-1_per_GPa": 1.0, "kinetic_energy_and_motion": "O 99%"}, {"frequency_cm-1": 247, "symmetry": "Bu", "allowed_in": "infrared", "gruneisen_parameter": 0.17, "slope_cm-1_per_GPa": 0.3, "kinetic_energy_and_motion": "O 78%, Hf 21%"}, {"frequency_cm-1": 248, "symmetry": "Ag", "allowed_in": "Raman", "gruneisen_parameter": 0.71, "slope_cm-1_per_GPa": 1.4, "kinetic_energy_and_motion": "O 69%, Hf 29%"}, {"frequency_cm-1": 249, "symmetry": "Bg", "allowed_in": "Raman", "gruneisen_parameter": 0.75, "slope_cm-1_per_GPa": 1.5, "kinetic_energy_and_motion": "O 95%"}, {"frequency_cm-1": 260, "symmetry": "Bg", "allowed_in": "Raman", "gruneisen_parameter": 0.61, "slope_cm-1_per_GPa": 1.3, "kinetic_energy_and_motion": "O 98%"}, {"frequency_cm-1": 262, "symmetry": "Ag", "allowed_in": "Raman", "gruneisen_parameter": 0.55, "slope_cm-1_per_GPa": 1.2, "kinetic_energy_and_motion": "O 74%, Hf 21%"}, {"frequency_cm-1": 265, "symmetry": "Bu", "allowed_in": "infrared", "gruneisen_parameter": 0.54, "slope_cm-1_per_GPa": 1.1, "kinetic_energy_and_motion": "O 58%, Hf 40%"}, {"frequency_cm-1": 266, "symmetry": "Au", "allowed_in": "infrared", "gruneisen_parameter": -0.01, "slope_cm-1_per_GPa": 0.0, "kinetic_energy_and_motion": "O 95%"}, {"frequency_cm-1": 273, "symmetry": "Au", "allowed_in": "infrared", "gruneisen_parameter": 0.39, "slope_cm-1_per_GPa": 0.8, "kinetic_energy_and_motion": "O 98%"}, {"frequency_cm-1": 293, "symmetry": "Bg", "allowed_in": "Raman", "gruneisen_parameter": 0.84, "slope_cm-1_per_GPa": 1.9, "kinetic_energy_and_motion": "O 97%"}, {"frequency_cm-1": 297, "symmetry": "Ag", "allowed_in": "Raman", "gruneisen_parameter": 0.29, "slope_cm-1_per_GPa": 0.7, "kinetic_energy_and_motion": "O 92%"}, {"frequency_cm-1": 298, "symmetry": "Bu", "allowed_in": "infrared", "gruneisen_parameter": 0.39, "slope_cm-1_per_GPa": 0.9, "kinetic_energy_and_motion": "O 89%"}, {"frequency_cm-1": 299, "symmetry": "Bg", "allowed_in": "Raman", "gruneisen_parameter": 0.43, "slope_cm-1_per_GPa": 1.0, "kinetic_energy_and_motion": "O 99%"}, {"frequency_cm-1": 302, "symmetry": "Au", "allowed_in": "infrared", "gruneisen_parameter": 0.45, "slope_cm-1_per_GPa": 1.1, "kinetic_energy_and_motion": "O 99%"}, {"frequency_cm-1": 320, "symmetry": "Bu", "allowed_in": "infrared", "gruneisen_parameter": 1.08, "slope_cm-1_per_GPa": 2.8, "kinetic_energy_and_motion": "O 92%"}, {"frequency_cm-1": 335, "symmetry": "Ag", "allowed_in": "Raman", "gruneisen_parameter": 1.32, "slope_cm-1_per_GPa": 3.5, "kinetic_energy_and_motion": "O 94%"}, {"frequency_cm-1": 343, "symmetry": "Ag", "allowed_in": "Raman", "gruneisen_parameter": 1.41, "slope_cm-1_per_GPa": 3.8, "kinetic_energy_and_motion": "O 88%"}, {"frequency_cm-1": 370, "symmetry": "Bu", "allowed_in": "infrared", "gruneisen_parameter": 1.07, "slope_cm-1_per_GPa": 3.2, "kinetic_energy_and_motion": "O 88%; stretches Hf–O"}, {"frequency_cm-1": 377, "symmetry": "Bu", "allowed_in": "infrared", "gruneisen_parameter": 1.59, "slope_cm-1_per_GPa": 4.8, "kinetic_energy_and_motion": "O 96%"}, {"frequency_cm-1": 412, "symmetry": "Bu", "allowed_in": "infrared", "gruneisen_parameter": 0.7, "slope_cm-1_per_GPa": 2.3, "kinetic_energy_and_motion": "O 88%; stretches Hf–O"}, {"frequency_cm-1": 417, "symmetry": "Ag", "allowed_in": "Raman", "gruneisen_parameter": 0.87, "slope_cm-1_per_GPa": 2.9, "kinetic_energy_and_motion": "O 92%; stretches Hf–O"}, {"frequency_cm-1": 440, "symmetry": "Au", "allowed_in": "infrared", "gruneisen_parameter": 2.03, "slope_cm-1_per_GPa": 7.1, "kinetic_energy_and_motion": "O 95%; stretches Hf–O"}, {"frequency_cm-1": 441, "symmetry": "Ag", "allowed_in": "Raman", "gruneisen_parameter": 0.73, "slope_cm-1_per_GPa": 2.6, "kinetic_energy_and_motion": "O 97%; stretches Hf–O"}, {"frequency_cm-1": 449, "symmetry": "Ag", "allowed_in": "Raman", "gruneisen_parameter": 0.89, "slope_cm-1_per_GPa": 3.2, "kinetic_energy_and_motion": "O 99%; stretches Hf–O"}, {"frequency_cm-1": 477, "symmetry": "Bu", "allowed_in": "infrared", "gruneisen_parameter": 0.76, "slope_cm-1_per_GPa": 2.9, "kinetic_energy_and_motion": "O 99%; stretches Hf–O"}, {"frequency_cm-1": 479, "symmetry": "Ag", "allowed_in": "Raman", "gruneisen_parameter": 0.92, "slope_cm-1_per_GPa": 3.5, "kinetic_energy_and_motion": "O 98%; stretches Hf–O"}, {"frequency_cm-1": 484, "symmetry": "Bg", "allowed_in": "Raman", "gruneisen_parameter": 1.9, "slope_cm-1_per_GPa": 7.3, "kinetic_energy_and_motion": "O 97%; stretches Hf–O"}, {"frequency_cm-1": 495, "symmetry": "Bu", "allowed_in": "infrared", "gruneisen_parameter": 0.64, "slope_cm-1_per_GPa": 2.5, "kinetic_energy_and_motion": "O 96%; stretches Hf–O"}, {"frequency_cm-1": 499, "symmetry": "Bg", "allowed_in": "Raman", "gruneisen_parameter": 1.83, "slope_cm-1_per_GPa": 7.3, "kinetic_energy_and_motion": "O 99%; stretches Hf–O"}, {"frequency_cm-1": 504, "symmetry": "Au", "allowed_in": "infrared", "gruneisen_parameter": 1.77, "slope_cm-1_per_GPa": 7.1, "kinetic_energy_and_motion": "O 99%; stretches Hf–O"}, {"frequency_cm-1": 568, "symmetry": "Bu", "allowed_in": "infrared", "gruneisen_parameter": 0.62, "slope_cm-1_per_GPa": 2.8, "kinetic_energy_and_motion": "O 94%; stretches Hf–O"}, {"frequency_cm-1": 570, "symmetry": "Au", "allowed_in": "infrared", "gruneisen_parameter": 1.26, "slope_cm-1_per_GPa": 5.7, "kinetic_energy_and_motion": "O 99%; stretches Hf–O"}, {"frequency_cm-1": 587, "symmetry": "Ag", "allowed_in": "Raman", "gruneisen_parameter": 0.6, "slope_cm-1_per_GPa": 2.8, "kinetic_energy_and_motion": "O 95%; stretches Hf–O"}, {"frequency_cm-1": 602, "symmetry": "Bg", "allowed_in": "Raman", "gruneisen_parameter": 1.08, "slope_cm-1_per_GPa": 5.2, "kinetic_energy_and_motion": "O 99%; stretches Hf–O"}, {"frequency_cm-1": 613, "symmetry": "Bu", "allowed_in": "infrared", "gruneisen_parameter": 1.37, "slope_cm-1_per_GPa": 6.7, "kinetic_energy_and_motion": "O 95%; stretches Hf–O"}, {"frequency_cm-1": 678, "symmetry": "Bu", "allowed_in": "infrared", "gruneisen_parameter": 0.95, "slope_cm-1_per_GPa": 5.1, "kinetic_energy_and_motion": "O 98%; stretches Hf–O"}, {"frequency_cm-1": 683, "symmetry": "Ag", "allowed_in": "Raman", "gruneisen_parameter": 0.9, "slope_cm-1_per_GPa": 4.9, "kinetic_energy_and_motion": "O 93%; stretches Hf–O"}, {"frequency_cm-1": 704, "symmetry": "Ag", "allowed_in": "Raman", "gruneisen_parameter": 0.94, "slope_cm-1_per_GPa": 5.3, "kinetic_energy_and_motion": "O 97%; stretches Hf–O"}, {"frequency_cm-1": 717, "symmetry": "Bu", "allowed_in": "infrared", "gruneisen_parameter": 1.29, "slope_cm-1_per_GPa": 7.3, "kinetic_energy_and_motion": "O 97%; stretches Hf–O"}, {"frequency_cm-1": 781, "symmetry": "Ag", "allowed_in": "Raman", "gruneisen_parameter": 1.02, "slope_cm-1_per_GPa": 6.3, "kinetic_energy_and_motion": "O 96%; stretches Hf–O"}, {"frequency_cm-1": 797, "symmetry": "Bu", "allowed_in": "infrared", "gruneisen_parameter": 1.21, "slope_cm-1_per_GPa": 7.7, "kinetic_energy_and_motion": "O 98%; stretches Hf–O"}], "bulk_modulus_GPa": 126, "percent_change_of_axes_for_1_percent_of_volume": {"a": 0.33, "b": 0.15, "c": 0.48}}, "ground_state": {"method": "r²SCAN", "program": "dft", "energy_above_hull_meV_per_atom": 93, "magnetic_order": "none"}, "notes_on_the_results": {"notes": ["A separate calculation of its harmonic spectrum, by frozen waves, found no imaginary mode at its own wavevectors."]}, "run_times": {"this_property": ["r²SCAN relaxation in a fixed cell, 9 runs (24 atoms, 120 k-points): from 23 s (3 steps) to 58 s (6 steps) on 16 vCPUs (AMD EPYC), summing to 6.4 min.", "r²SCAN DFPT Γ-point phonons with their ground state, 3 runs (24 atoms, 24 k-points): 69 s to 2.6 min each on 16 vCPUs (Intel Xeon), summing to 5.1 min.", "Together these used 3.1 vCPU-hours."]}}